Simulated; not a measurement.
{"formula": "CoGaCrO4", "space_group": "P4_122", "property": "piezoelectric response", "method": {"name": "r²SCAN+U (U = 2.3 eV on Co and 1 eV on Cr), from the Berry phases and stresses of strained cells, the Born charges and the vibrations at Γ, at 0 K, with those charges from Berry phases, and with the electronic permittivity in HSE06, in its magnetic order", "program": "dft", "known_error": "In our tests of r²SCAN on three crystals like wurtzite, d₃₃ was 2 to 20% from the measured one, and a soft crystal's coefficients, or those whose electrons' and atoms' parts largely cancel, can be much further off; none of those tests was on a magnet."}, "notes": ["Perturbation theory here doesn't take r²SCAN with spin, so the electronic permittivity, on which k² and g rest in part, is HSE06's. In our tests HSE06's electronic permittivity was 5% below the measured one in MnO, and 7 to 25% below PBEsol+U's in four oxides.", "The coefficients are the independent ones of one domain, in Voigt's notation, with x along a and y in the plane of a and b. e is for a held strain, and d for a free crystal. Both change sign in the inverted crystal.", "The remaining notes are on the crystal's structure and ground state.", "In our tests on oxides, the gap in r²SCAN with a U missed measured ones by 0.5 eV on average, and was about as often too wide as too narrow.", "r²SCAN+U can choose the wrong magnetic order, or give one to a crystal that really has none."], "caution": "Some of these results are doubtful; see the notes after them.", "structure": {"cell": {"a": 5.915, "c": 8.361}, "sites": [["Co", "4c", 0.2515, 0.2515, 0.375], ["Ga", "4a", 0, 0.2482, 0], ["Cr", "4b", 0.5, 0.2484, 0], ["O", "8d", 0.0223, 0.2488, 0.7625], ["O", "8d", 0.249, 0.4741, 0.9883]], "relaxed_in": "r²SCAN+U (U = 2.3 eV on Co and 1 eV on Cr)", "starting_structure": "a calculated one from the Open Quantum Materials Database"}, "values": {"largest_longitudinal_e_C_per_m2": 0.0, "largest_longitudinal_d_pC_per_N": 0.0, "largest_shear_d_pC_per_N": 0.0, "size_of_hydrostatic_d_pC_per_N": 0.0, "largest_longitudinal_g_mV_m_per_N": 0.0, "largest_thickness_coupling_k2_percent": 0.0, "largest_shear_thickness_coupling_k2_percent": 0.0, "largest_clamped_film_e31f_C_per_m2": 0.0, "largest_harvesting_figure_GPa": 0.0, "e_C_per_m2": {"e14": 0.0}, "d_pC_per_N": {"d14": 0.0}, "elastic_constants_GPa": {"C11": 318, "C12": 108, "C13": 159, "C33": 267, "C44": 106, "C66": 53.9}}, "ground_state": {"method": "r²SCAN+U", "program": "dft", "energy_above_hull_meV_per_atom": 2, "magnetic_order": "ferrimagnetic"}, "notes_on_the_results": {"notes": ["Its symmetry allows a shear response alone, and no longitudinal one. Of e₁₄, 0.00 comes from the electrons with the atoms held, and 0.00 from the atoms' shifts.", "A plate's most nearly longitudinal thickness vibration has a coupling k² of under 0.1%, however the plate is cut. A shear thickness vibration's k² is under 0.1% in any cut.", "In a film that its substrate holds in the plane, the transverse coefficient e₃₁,f, which is the charge on its faces for a stretch in the plane, is up to 0.00 C/m² in size, with the film's normal along (x, y, z) = (0.36, 0.93, 0.11). The harvesting figure e₃₁,f²/ε is under 0.1 GPa.", "The largest shear coefficient of any cut is 0.0 pC/N in size, with the field along any direction normal to c, and the shear in the plane normal to the field. The crystal isn't polar, so an equal pressure on all sides gives no polarisation.", "No total e here reaches 0.1 C/m², and two programs' values can differ by 0.02 C/m², so e and the figures that follow from it are rough.", "For comparison, the crystal was relaxed again and calculated wholly in PBEsol, with a U of 3.32 eV on Co and 2.8 eV on Cr. Its volume there is 0.8% smaller. Its gap on the k-mesh is then 2.44 eV. That gives a largest longitudinal e of 0.00 C/m² and d of 0.0 pC/N. That relaxation, and any run in PBEsol with phonons or Berry phases, count in this record's times, but not in its values."]}, "run_times": {"this_property": ["r²SCAN+U finite-difference Γ-point phonons with their ground state (28 atoms, 36 k-points, spin-polarised): 5.8 min on 16 vCPUs (AMD EPYC).", "r²SCAN+U single point with Berry-phase polarisation, 2 runs (28 atoms, spin-polarised): 40 s (48 k-points) and 50 s (75 k-points) on 4 vCPUs (AMD EPYC).", "r²SCAN+U single point with Berry-phase polarisation, 25 runs (28 atoms, spin-polarised): from 23 s to 37 s (both of those: 48 k-points) on 16 vCPUs (AMD EPYC), summing to 12 min.", "HSE06 single point (28 atoms, 8 k-points, spin-polarised): 2.2 min on 16 vCPUs (AMD EPYC).", "HSE06 DFPT permittivity and Born charges with their ground state (28 atoms, 8 k-points, further k-points of its own for the field's response, spin-polarised): 5.8 min on 16 vCPUs (AMD EPYC).", "PBEsol+U single point, 3 runs (28 atoms, spin-polarised): from 18 s (36 k-points) to 60 s (150 k-points) on 4 vCPUs (AMD EPYC), summing to 1.8 min.", "PBEsol+U search for the lowest filling of the orbitals (28 atoms, 8 k-points, spin-polarised, light settings): 40 s on 4 vCPUs (AMD EPYC).", "PBEsol+U relaxation (28 atoms, 36 k-points, spin-polarised, 5 steps): 18 s on 16 vCPUs (AMD EPYC).", "PBEsol+U single point with band energies, 3 runs (28 atoms, 150 k-points, spin-polarised): from 31 s (bands at 47 k-points) to 38 s (bands at 66 k-points) on 16 vCPUs (AMD EPYC), summing to 1.7 min.", "PBEsol+U DFPT Γ-point phonons, permittivity and Born charges with their ground state (28 atoms, 64 k-points, further k-points of its own for the field's response, spin-polarised): 5.5 min on 16 vCPUs (AMD EPYC).", "PBEsol+U single point with Berry-phase polarisation, 3 runs (28 atoms, 75 k-points, spin-polarised): 36 to 59 s each on 4 vCPUs (AMD EPYC), summing to 2.5 min.", "PBEsol+U single point with Berry-phase polarisation, 2 runs (28 atoms, 75 k-points, spin-polarised): 25 s each on 16 vCPUs (AMD EPYC).", "Together these used 9.6 vCPU-hours."]}}